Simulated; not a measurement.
{"formula": "C8H8CuF6N4Sb", "space_group": "P-1", "property": "effective masses", "method": {"name": "r²SCAN+rVV10 without spin–orbit coupling or phonons, as the bare bands' conductivity masses, averaged over each edge's carriers at 300 K", "program": "The DFT code and BoltzTraP2 26.3.1"}, "notes": ["A carrier's mass is the harmonic mean over directions.", "The distance to the next band is the least at one k-point, among the states within 0.1 eV of the edge.", "A density-of-states mass gives the effective density of states at 300 K, and can lie under the conductivity mass where a band isn't parabolic.", "Spin–orbit coupling on its heavy atoms can change the masses markedly.", "Values are capped at 50 mₑ. A heavier mass is only rough, and the interpolation's noise can make it far too light.", "Coordinates of k are in the reciprocal axes of the conventional cell.", "The remaining notes are on the crystal's structure and ground state.", "r²SCAN+rVV10 puts Cu's and Ag's filled d levels too high, so such a compound's gap is typically 0.6 to 1.1 eV too narrow, and can close."], "caution": "Some of these results are doubtful; see the notes after them.", "structure": {"cell": {"a": 7.677, "b": 8.329, "c": 10.551, "alpha": 87.17, "beta": 85.87, "gamma": 68.04}, "sites": [["Cu", "2i", 0.2191, 0.0777, 0.2595], ["Sb", "2i", 0.0452, 0.6892, 0.2088], ["C", "2i", 0.1029, 0.6903, 0.6079], ["C", "2i", 0.1677, 0.7461, 0.8059], ["C", "2i", 0.2832, 0.5673, 0.5929], ["C", "2i", 0.3478, 0.6221, 0.7887], ["C", "2i", 0.3852, 0.1614, 0.0285], ["C", "2i", 0.4375, 0.8792, 0.4665], ["C", "2i", 0.515, 0.1302, 0.9264], ["C", "2i", 0.56, 0.8478, 0.5623], ["N", "2i", 0.0441, 0.7798, 0.7152], ["N", "2i", 0.3689, 0.0315, 0.1034], ["N", "2i", 0.3755, 0.0322, 0.4034], ["N", "2i", 0.407, 0.5315, 0.6827], ["H", "2i", 0.0039, 0.7176, 0.534], ["H", "2i", 0.1202, 0.8178, 0.8926], ["H", "2i", 0.2904, 0.292, 0.0497], ["H", "2i", 0.3896, 0.7807, 0.4372], ["H", "2i", 0.3279, 0.4989, 0.5044], ["H", "2i", 0.446, 0.5938, 0.8631], ["H", "2i", 0.5258, 0.2355, 0.8659], ["H", "2i", 0.6098, 0.7243, 0.6129], ["F", "2i", 0.0537, 0.1201, 0.9047], ["F", "2i", 0.0857, 0.4305, 0.8654], ["F", "2i", 0.1588, 0.2107, 0.6715], ["F", "2i", 0.1497, 0.4985, 0.3225], ["F", "2i", 0.1801, 0.8073, 0.2855], ["F", "2i", 0.2546, 0.5917, 0.0917]], "relaxed_in": "r²SCAN+rVV10", "starting_structure": "a measured one from the Crystallography Open Database"}, "values": {"electron_mass_mₑ": 34, "electron_masses_by_direction_mₑ": {"at 28° from a": 20, "at 20° from [011]": "over 50", "at 5° from [1−11]": "over 50"}, "electron_density_of_states_mass_mₑ": 14, "effective_density_of_conduction_states_at_300_K_per_cm3": 1.4e+21, "conduction_bottom_at": "Γ", "distance_to_the_next_conduction_band_eV": 0.0, "hole_mass_mₑ": 6.2, "hole_masses_by_direction_mₑ": {"along c": 2.1, "at 5° from [1−10]": "over 50", "at 4° from [110]": "over 50"}, "hole_density_of_states_mass_mₑ": 11, "effective_density_of_valence_states_at_300_K_per_cm3": 9e+20, "valence_top_at": "zone-boundary point k = (0.5, 0, 0)", "distance_to_the_next_valence_band_eV": 0.12}, "ground_state": {"method": "r²SCAN+rVV10", "program": "dft", "energy_above_hull_meV_per_atom": 233, "magnetic_order": "none"}, "notes_on_the_results": {"notes": ["Electrons, whose edge lies at Γ: 20.4 mₑ at 28° from a, 50 at 20° from [011] and 52 at 5° from [1−11], with a harmonic mean of 34.0. Their density-of-states mass, with all bands and valleys, is 14.3 mₑ. At the edge's own wavevector, the next band lies 0.10 eV higher. Among the states within 0.1 eV of the edge, that vertical distance falls to zero.", "The valence band comes within 0.02 eV of its top at Γ too.", "Holes, whose edge lies at the zone-boundary point k = (0.5, 0, 0): 2.06 mₑ along c, 600 at 5° from [1−10] and 4000 at 4° from [110], with a harmonic mean of 6.15. Their band comes within 0.02 eV of that edge at Γ, where the gap counts as direct. Their density-of-states mass, with all bands and valleys, is 10.9 mₑ. At the edge's own wavevector, the next band lies 0.15 eV lower. Among the states within 0.1 eV of the edge, that vertical distance falls to about 0.12 eV.", "HSE06 puts the conduction bottom at zone-boundary point k = (0.5, 0, 0), so the electrons' masses may differ from these.", "The remaining notes are on the crystal's structure and ground state.", "The crystal's relaxation moved far from the starting structure.", "Its volume ends 5% smaller than in the measured structure from which it began. The calculation leaves out thermal and zero-point expansion."], "on_the_method": {"known_error": "We have no test on bands as narrow as its electrons' and holes', whose masses depend strongly on the functional, and whose real carriers often hop as small polarons."}}, "run_times": {"this_property": ["r²SCAN+rVV10 single point with band energies, 5 runs (56 atoms, 18 k-points): from 24 s (bands at 46 k-points) to 71 s (bands at 320 k-points) on 16 vCPUs (AMD EPYC), summing to 4.4 min.", "BoltzTraP2, band interpolation and Boltzmann transport (56 atoms, 8 bands, 412 irreducible k-points): 6 s on 4 vCPUs (AMD EPYC).", "Together these used 70 vCPU-minutes."]}}